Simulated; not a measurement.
{"reaction": "[SnCl₂(OH)₂(H₂O)₂] + Cl⁻ + H⁺ ⇌ [SnCl₃(OH)(H₂O)₂] + H₂O", "what": "Exchange of hydroxide, oxide or water for Cl⁻, and a proton, to give Sn(IV) with 3 × chloride, at a net charge of 0", "ligand": {"name": "chloride", "as_a_neutral_molecule": "HCl", "SMILES_without_its_movable_protons,_and_with_its_donors_numbered": "[Cl-:1]"}, "about": "An equilibrium in water at 25 °C and infinite dilution, of the sort that decides what wet etches, cleans and polishes dissolve and keep in solution. A complex here has one central atom, and is given in its lowest form found, with whatever number of bound waters that has. Ions and ligands are crossed to fill series, so many of these species would really precipitate, polymerise or react further, or form too slowly to be seen, and none of that is considered.", "series": ["Exchange of hydroxide, oxide or water for Cl⁻, and a proton, to give M(IV) with 3 × chloride, at a net charge of 0", "Exchange of hydroxide, oxide or water for L, with a charge of −1, and a proton, to give Sn(IV) with 3 × L, at a net charge of 0", "Exchange of hydroxide, oxide or water for Cl⁻, and a proton, to give Sn(IV) with n × chloride, at a net charge of 0", "Exchange of hydroxide, oxide or water for Cl⁻, and a proton, to give Sn(IV) with 3 × chloride, at a net charge of q"], "method": {"solvent": "There are two models of the water, both inside a continuum. The fuller one gives each solute 12 explicit outer waters, beyond any that are bound to its centre. The other has no outer waters. The continuum has no hydrogen bonds, and hydrates small or highly charged ions too weakly, so without outer waters a reaction that neutralises charge is often too favourable by many powers of ten.", "structures": "The learned potential OrbMol-v2, with a cheap continuum and corrections from DFT, searched the number of bound waters, the donors, the protons' places, the shape and the conformation. The lowest forms were then relaxed in B3LYP-D4 by PySCF, in C-PCM water with SMD's radii, with def2-SVP on H to F, def2-TZVP on heavier atoms (less the main groups' f functions), and diffuse functions on N, chalcogens and halogens. They were ranked by their free energy in ωB97M-V, the main method, less 8 kJ/mol for each bound water, which is our estimate of its gain from outer waters. The lowest was given outer waters, as were any close second and any likely form with one or two more bound waters, which may last only among outer ones. The lowest of those was then taken, by that method and the potential's vibrations, or by DFT's own where those were in doubt. It's used in every method. The model with no outer waters uses the form from which that cluster was begun, which needn't be its own lowest. Except under its clusters, a species is described below as it is with no outer waters.", "outer_waters": "The learned potential searched about 250 arrangements of the outer waters on that form, and B3LYP-D4 relaxed the whole of the likeliest cluster in which the solute keeps its protons and ligands. Its vibrations are from one-sided differences of DFT's forces, less the potential's estimate of their anharmonic error. A solute X has the chemical potential of X(H₂O)₁₂, less that of (H₂O)₁₂ at a twelfth of the liquid's concentration. One minimum so stands for the liquid's many arrangements. Bound waters may come off as it relaxes, which leaves more than 12 outer ones, and those further ones are subtracted at water's own chemical potential. The solute's conformation isn't searched again among the waters, so it may keep an inner hydrogen bond that they would really open. A free ligand, or an ion with only water's ligands, usually has the mean of two or three independent searches. Any CCSD(T) value with outer waters is ωB97M-V's, plus what CCSD(T) changes in the reaction without them, in which each proton is for this counted as H₃O⁺ less H₂O. There is none if a species has another form among the waters.", "free_energies": "All methods share the terms for nuclear motion: a rigid rotor with B3LYP-D4's unscaled harmonic vibrations, from differences of its forces, with Grimme's free-rotor entropy for modes under about 100 cm⁻¹. Small imaginary wavenumbers, which waters' nearly free turns often give, count as real. The terms include the spin's multiplicity and the symmetry number, which for a complex and its clusters is that of its donors on the nearest ideal polyhedron, halved if it's chiral and its ligand isn't. A linear complex has the whole molecule's, if that is larger. Other forms, conformers and orbital degeneracy aren't counted. Solutes are at 1 mol/L, and water is the pure liquid.", "energies": "Final energies are single points by PySCF, in the def2-TZVPD basis with density fitting, in SMD's continuum of water at 25 °C, with SMD18's radii for Br and I and at least 2 Å for each metal. Elements past Kr have def2's scalar-relativistic core potentials, and there is no other relativity, no spin–orbit coupling and no counterpoise correction. The second continuum is C-PCM, with 1.2 times the van der Waals radii (1.32 Å for H, and at least 2.4 Å for metals) and no surface tensions. The values in a vacuum are on the same structures. There most ions with two or more negative charges don't bind their last electrons, which only the basis holds in. CCSD(T) is a composite estimate of its basis limit in a vacuum, with ωB97M-V's solvation energy added: Hartree–Fock in quadruple zeta, MP2's correlation extrapolated from triple and quadruple zeta (both by PySCF), and Psi4's DLPNO-CCSD(T) less its local MP2 in triple zeta, with its normal cut-offs, but for a tight one on pairs and looser ones on triples. The bases are jun-cc-pV(n+d)Z for H, B to F and Al to Cl, cc-pwCVnZ for the d block, and aug-cc-pwCVnZ less its highest diffuse shell for the heavier p block, with core potentials from Cu on. The d block's outer cores and the heavier p block's d shells are correlated, and other cores are frozen. On 14 small reactions of ours, the local approximation was 0.014 eV (0.6% of their mean size) from canonical CCSD(T) on average, and at most 0.04 eV (3%), and bound every complex a little too weakly.", "water": "With outer waters, a water molecule's chemical potential is the step from (H₂O)₁₂ to (H₂O)₁₃, by the means of about 16 searches of each. Without them, it's that of one molecule in the continuum, at 55.34 mol/L.", "protons": "With outer waters, the proton's chemical potential is calculated, as the step from (H₂O)₁₂ to H⁺(H₂O)₁₂. Without them it isn't calculated: its hydration free energy is −1112.5 kJ/mol, which Tissandier and colleagues derived from measurements (as given by Kelly, Cramer and Truhlar, J. Phys. Chem. B 111, 408).", "properties": "Charges, spins and Wiberg's bond orders are of ωB97M-V's orbitals in SMD, in intrinsic atomic orbitals that are built on the free atoms' Hartree–Fock orbitals. The frontier levels are that calculation's too, where the lowest empty one is often a diffuse state, and the dipole is about the centre of mass.", "tests": "Of 464 species that were searched again with twice the starts, 13 came out over 14 kJ/mol lower with outer waters, which is 2.5 powers of ten in a constant, and 13 as much higher. The largest fall was 25 kJ/mol. Of 925 searches of outer waters on ions that had several, 1 ended over 25 kJ/mol above their middle one, or the lower of two. Such a stray is left out, but wouldn't be noticed in a complex with a ligand, which nearly always has only one. In 189 reactions with no outer waters, ωB97M-V/def2-QZVPPD was 2.9 kJ/mol from the main method on average (4.2% of their free energies' mean size). In 189 reactions with no outer waters, ωB97M-V by Psi4 was 0.9 kJ/mol from the main method on average (1.3% of their free energies' mean size).", "runs": "The runs below include those on rival forms, whose warnings needn't apply to the forms that are used."}, "results": [{"model": "with 12 outer waters", "equation": "[SnCl₂(OH)₂(H₂O)₂] + Cl⁻ + H⁺ ⇌ [SnCl₃(OH)(H₂O)₂] + H₂O", "known_error": "We found too few measured constants of this sort to check it. As a rough guide, this is the check of our binding constants. Against 553 binding constants that were measured, or follow from measured constants, ωB97M-V's values with 12 outer waters were 2.5 powers of ten off on average (50% of their mean size), with a mean error of +1.8.", "scatter": "Independent searches of one solute's outer waters scatter by about 6 kJ/mol, which here is a standard deviation of about 1.5 in the value.", "log₁₀ K of exchange": {"ωB97M-V": 3.4, "PBE0-D3(BJ)": 3.7, "r²SCAN-D4": 2.1, "CCSD(T)": 4.7}, "agreement": "The 4 methods agree in sign, and span 2.6, or 76% of ωB97M-V's value. They share the structures and the model of the water, whose errors aren't in that spread."}, {"model": "with no outer waters", "equation": "[SnCl₂(OH)₂(H₂O)₂] + Cl⁻ + H⁺ ⇌ [SnCl₃(OH)(H₂O)₂] + H₂O", "known_error": "We found too few measured constants of this sort to check it. As a rough guide, this is the check of our binding constants. Against 553 binding constants that were measured, or follow from measured constants, ωB97M-V's values with no outer waters were 9.3 powers of ten off on average (185% of their mean size), with a mean error of +9.3.", "log₁₀ K of exchange": {"ωB97M-V": 8.0, "PBE0-D3(BJ)": 11.5, "r²SCAN-D4": 9.9, "LC-ωPBE-D3(BJ)": 11.2, "CCSD(T)": 11.0}, "agreement": "The 5 methods agree in sign, and span 3.5, or 44% of ωB97M-V's value. They share the structures and the model of the water, whose errors aren't in that spread.", "in_another_continuum": {"ωB97M-V in C-PCM": 4.1}}], "free_energy's_parts_kJ_per_mol": {"ωB97M-V energy in a vacuum": -1459.9, "ωB97M-V SMD solvation": 255.5, "the protons' cited hydration": 1112.5, "B3LYP-D4 nuclear motion, with spin and symmetry": 46.3, "total with no outer waters": -45.6, "ωB97M-V change to the model with outer waters": 26.3, "total with 12 outer waters": -19.3}, "species": [{"species": "[SnCl₂(OH)₂(H₂O)₂]", "spin": "singlet", "coordination_number": 6, "shape": "octahedral", "opposite_each_other": ["Cl and H₂O", "Cl and OH", "H₂O and OH"], "bonds_to_the_centre": [{"donor": "Cl", "B3LYP-D4_lengths_Å": [2.416, 2.425], "ωB97M-V_bond_orders": [0.68, 0.67]}, {"donor": "OH", "B3LYP-D4_lengths_Å": [2.017, 2.019], "ωB97M-V_bond_orders": [0.6, 0.62]}, {"donor": "H₂O", "B3LYP-D4_lengths_Å": [2.281, 2.287], "ωB97M-V_bond_orders": [0.28, 0.27]}], "ωB97M-V_charges_e": {"Sn": 1.72, "Cl, on average": -0.49, "H₂O, on average": 0.18, "OH, on average": -0.55}, "most_positive_proton": {"on": "O", "ωB97M-V_charge_e": 0.445, "B3LYP-D4_bond_length_Å": 0.974}, "ωB97M-V_levels_eV": {"highest filled": -10.65, "lowest empty": -0.131}, "ωB97M-V_dipole_D": 13.92, "ωB97M-V_SMD_solvation_energy_kJ_per_mol": -153.7, "CCSD_T1_diagnostic": 0.013, "B3LYP-D4_zero_point_energy_kJ_per_mol": 202.7, "symmetry_number": 0.5, "searched": {"relaxations by the learned potential": 264, "constitutions ranked by DFT": 11, "forms that DFT began to relax": 8}, "other_forms": [{"form": "[SnCl₂(OH)₂(H₂O)]", "spin": "singlet", "shape": "trigonal bipyramidal", "donors": {"Cl": 2, "H₂O": 1, "OH": 2}, "free_energy_above_it_with_no_outer_waters_kJ_per_mol": {"ωB97M-V": 9.1, "PBE0-D3(BJ)": 3.7, "r²SCAN-D4": 11.4, "LC-ωPBE-D3(BJ)": 5.2}}], "its_clusters_with_outer_waters": [{"hydrogen_bonds_given_to_the_outer_waters": 6, "hydrogen_bonds_taken_from_them": 5, "ωB97M-V_charge_on_them_e": 0.2, "B3LYP-D4_bonds_to_the_centre_Å": {"Cl": [2.461, 2.462], "OH": [2.031, 2.046], "H₂O": [2.171, 2.196]}, "ωB97M-V_chemical_potential_less_that_with_no_outer_waters_kJ_per_mol": -17.3}]}, {"species": "Cl⁻", "spin": "singlet", "ωB97M-V_most_negative_donor's_charge_e": -1.0, "ωB97M-V_levels_eV": {"highest filled": -8.9, "lowest empty": 2.17}, "ωB97M-V_dipole_D": 0.0, "ωB97M-V_SMD_solvation_energy_kJ_per_mol": -269.7, "CCSD_T1_diagnostic": 0.0066, "B3LYP-D4_zero_point_energy_kJ_per_mol": 0.0, "symmetry_number": 1, "its_clusters_with_outer_waters": [{"hydrogen_bonds_given_to_the_outer_waters": 0, "hydrogen_bonds_taken_from_them": 4, "ωB97M-V_charge_on_them_e": -0.25, "ωB97M-V_chemical_potential_less_that_with_no_outer_waters_kJ_per_mol": -32.2}, {"hydrogen_bonds_given_to_the_outer_waters": 0, "hydrogen_bonds_taken_from_them": 4, "ωB97M-V_charge_on_them_e": -0.27, "ωB97M-V_chemical_potential_less_that_with_no_outer_waters_kJ_per_mol": -30.5}, {"hydrogen_bonds_given_to_the_outer_waters": 0, "hydrogen_bonds_taken_from_them": 4, "ωB97M-V_charge_on_them_e": -0.26, "ωB97M-V_chemical_potential_less_that_with_no_outer_waters_kJ_per_mol": -31.9}]}, {"species": "[SnCl₃(OH)(H₂O)₂]", "spin": "singlet", "coordination_number": 6, "shape": "octahedral", "opposite_each_other": ["Cl and H₂O", "Cl and H₂O", "Cl and OH"], "bonds_to_the_centre": [{"donor": "Cl", "B3LYP-D4_lengths_Å": [2.41, 2.417, 2.418], "ωB97M-V_bond_orders": [0.69, 0.68, 0.68]}, {"donor": "OH", "B3LYP-D4_lengths_Å": [2.012], "ωB97M-V_bond_orders": [0.61]}, {"donor": "H₂O", "B3LYP-D4_lengths_Å": [2.271, 2.274], "ωB97M-V_bond_orders": [0.28, 0.28]}], "ωB97M-V_charges_e": {"Sn": 1.58, "Cl, on average": -0.47, "H₂O, on average": 0.19, "OH": -0.54}, "most_positive_proton": {"on": "O", "ωB97M-V_charge_e": 0.446, "B3LYP-D4_bond_length_Å": 0.974}, "ωB97M-V_levels_eV": {"highest filled": -10.728, "lowest empty": -0.415}, "ωB97M-V_dipole_D": 13.04, "ωB97M-V_SMD_solvation_energy_kJ_per_mol": -137.1, "CCSD_T1_diagnostic": 0.0122, "B3LYP-D4_zero_point_energy_kJ_per_mol": 172.1, "symmetry_number": 1, "searched": {"relaxations by the learned potential": 352, "constitutions ranked by DFT": 9, "forms that DFT began to relax": 9}, "other_forms": [{"form": "[SnCl₃(OH)(H₂O)]", "spin": "singlet", "shape": "trigonal bipyramidal", "donors": {"Cl": 3, "H₂O": 1, "OH": 1}, "free_energy_above_it_with_no_outer_waters_kJ_per_mol": {"ωB97M-V": 19.9, "PBE0-D3(BJ)": 14.6, "r²SCAN-D4": 22.4, "LC-ωPBE-D3(BJ)": 16.4}}], "B3LYP-D4_harmonic_wavenumbers_cm⁻¹": "31 81 94 105 126 136 140 145 158 172 183 186 270 272 306 311 329 478 521 558 663 694 901 1568 1580 3705 3710 3776 3782 3786", "B3LYP-D4_atoms_Å": "Sn 0.000 0.000 0.000; Cl -0.806 0.542 2.214; Cl 2.365 0.301 0.399; Cl -0.363 2.194 -0.931; O -2.151 -0.360 -0.643; O 0.462 -0.556 -2.153; O -0.045 -2.004 0.178; H -2.383 -1.306 -0.631; H 0.446 -2.294 0.964; H 0.371 -1.511 -2.322; H -0.032 -0.105 -2.861; H -2.419 -0.027 -1.518", "its_clusters_with_outer_waters": [{"hydrogen_bonds_given_to_the_outer_waters": 5, "hydrogen_bonds_taken_from_them": 3, "ωB97M-V_charge_on_them_e": 0.28, "B3LYP-D4_bonds_to_the_centre_Å": {"Cl": [2.441, 2.444, 2.476], "OH": [2.035], "H₂O": [2.137, 2.168]}, "ωB97M-V_chemical_potential_less_that_with_no_outer_waters_kJ_per_mol": -24.5}], "the_first_cluster's_B3LYP-D4_atoms_Å": "Sn 0.000 0.000 0.000; Cl -0.166 0.654 2.348; Cl 2.328 0.800 -0.261; Cl -0.917 2.126 -0.773; O -2.036 -0.742 0.064; O -0.002 -0.542 -2.067; O 0.545 -1.908 0.455; H -2.257 -1.482 -0.581; H 1.511 -2.076 0.552; H 0.394 -1.421 -2.390; H -0.745 -0.252 -2.681; H -2.348 -1.082 0.965; O -1.859 0.180 -3.770; H -2.394 -0.640 -3.956; H -2.482 0.843 -3.434; O -0.635 -5.692 1.244; H 0.147 -6.220 1.464; H -0.568 -4.885 1.810; O -2.844 -1.777 2.334; H -2.883 -1.120 3.046; H -2.050 -2.334 2.536; O -3.075 -2.179 -4.124; H -2.985 -2.481 -3.186; H -4.028 -2.172 -4.301; O 0.044 0.932 -5.659; H -0.682 0.688 -5.042; H -0.406 1.191 -6.477; O 1.094 -2.736 -2.917; H 2.005 -2.598 -2.553; H 0.684 -3.412 -2.336; O 3.540 -2.101 -1.829; H 3.481 -2.369 -0.882; H 3.442 -1.135 -1.797; O -0.549 -3.236 2.509; H -0.015 -3.117 3.309; H -0.101 -2.695 1.800; O -2.664 -2.796 -1.494; H -3.405 -3.260 -1.074; H -1.857 -3.363 -1.323; O 3.783 -0.486 2.400; H 3.258 -0.446 3.215; H 3.315 0.103 1.778; O 3.183 -2.662 0.849; H 3.270 -3.523 1.285; H 3.489 -1.984 1.501; O -0.365 -4.008 -0.945; H -0.435 -4.737 -0.286; H -0.033 -3.232 -0.417"}], "run_times": ["a search by a learned potential (OrbMol-v2, with a cheap continuum), with single points by B3LYP-D4 in C-PCM water in PySCF, 3 runs (3 to 13 atoms): 18 to 105 s each on 8 vCPUs (AMD EPYC, Intel Xeon).", "relaxation of the likeliest forms by B3LYP-D4 in C-PCM water, in PySCF, 3 runs (12 to 13 atoms): 175 to 408 s each on 8 vCPUs (AMD EPYC).", "a search by a learned potential (OrbMol-v2, with a cheap continuum), with single points and forces by B3LYP-D4 in C-PCM water in PySCF, 2 runs (12 to 13 atoms): 142 to 150 s each on 8 vCPUs (AMD EPYC).", "relaxation of the likeliest forms by B3LYP-D4 in C-PCM water, in PySCF (3 atoms): 17 s on 4 vCPUs (AMD EPYC).", "vibrations by B3LYP-D4 in C-PCM water, in PySCF, 3 runs (3 to 10 atoms): 5 to 244 s each on 4 vCPUs (AMD EPYC).", "def2-TZVPD single points in PySCF, in four functionals in SMD water, and in ωB97M-V also in C-PCM and a vacuum, 9 runs (1 to 13 atoms): 9 to 237 s each on 4 vCPUs (AMD EPYC).", "vibrations by B3LYP-D4 in C-PCM water, in PySCF, 2 runs (12 to 13 atoms): 152 to 177 s each on 16 vCPUs (Intel Xeon).", "a search of outer waters by a learned potential (OrbMol-v2, with a cheap continuum), 5 runs (37 to 49 atoms): 419 to 917 s each on 32 vCPUs (AMD EPYC, Intel Xeon).", "relaxation with outer waters by B3LYP-D4 in C-PCM water, in PySCF, 5 runs (37 to 49 atoms): 310 to 1,061 s each on 16 vCPUs (AMD EPYC, Intel Xeon).", "vibrations with outer waters by B3LYP-D4 in C-PCM water, in PySCF, 7 runs (37 to 49 atoms): 642 to 1,643 s each on 32 vCPUs (AMD EPYC, Intel Xeon).", "def2-TZVPD single points in PySCF, in three functionals in SMD water, 2 runs (48 to 49 atoms): 1,030 to 1,122 s each on 16 vCPUs (AMD EPYC, Intel Xeon).", "single point by B3LYP-D4 in C-PCM water, in PySCF (1 atoms): 11 s on 4 vCPUs (AMD EPYC).", "def2-TZVPD single points in PySCF, in three functionals in SMD water, 3 runs (37 atoms): 535 to 639 s each on 8 vCPUs (AMD EPYC, Intel Xeon)."]}